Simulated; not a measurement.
{"formula": "LaY2MgN", "space_group": "P4/mmm", "property": "Bader charges", "method": {"name": "r²SCAN, with Bader's analysis of the density", "program": "our DFT code", "known_error": "In our tests on over 100 crystals, our DFT code's and VASP's mean charges of an element differed by 0.01 e in the median, and by about 0.3 e at most, in perchlorates, where our DFT code's match a calculation with all the electrons."}, "notes": ["A Bader charge is not an oxidation state: in a salt it's usually smaller, and in an alloy it also counts how the atoms share the space.", "Our own script averages the atoms' charges, and gives any maximum of the density on a bond between two like atoms of a non-metal or metalloid to those atoms.", "Electrons between the atoms, as in an electride, count as an atom's unless the density has a maximum there."], "values": {"mean_charges_e": {"La": 0.86, "Y": 1.17, "Mg": -1.17, "N": -2.03}, "mean_basin_volumes_Å3": {"La": 28.6, "Y": 22.0, "Mg": 34.6, "N": 16.7}}, "structure": {"cell": {"a": 4.888, "c": 5.186}, "sites": [["La", "1a", 0, 0, 0], ["Y", "2e", 0, 0.5, 0.5], ["Mg", "1c", 0.5, 0.5, 0], ["N", "1b", 0, 0, 0.5]], "relaxed_in": "r²SCAN", "starting_structure": "a calculated one from the Alexandria database"}, "ground_state": {"method": "r²SCAN", "program": "our DFT code", "energy_above_hull_meV_per_atom": 73, "magnetic_order": "none"}, "run_times": {"this_property": ["Our DFT code, r²SCAN single point with Bader charges (5 atoms, 686 k-points): 16 s on 4 vCPUs (Intel Xeon)."]}}